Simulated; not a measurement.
{"formula": "C10H12CuN8O", "space_group": "P-1", "property": "orbital make-up of the electronic states", "method": {"name": "r²SCAN+rVV10, with Löwdin's projections of the states", "program": "our DFT code", "known_error": "In our tests on 61 crystals, our DFT code and VASP agreed within 0.05 eV on a centre and 1 point on a share nine times in ten, but another choice of orbitals often changes a share by 10 to 60% of itself, and typically moves a centre by 0.1 eV, or by 0.3 for an early metal's d and 0.7 for a metal's p."}, "notes": ["Our DFT code projects the states on free atoms' orbitals, made orthogonal by Löwdin's method, and our own script averages over energy, so counts and shares are approximate.", "A shell's centre is the mean energy of the middle 80% of its filled states, over all its element's atoms, and its marks are the means around their 10% and 90% points. Its count includes its share of the bonds, so a formally empty shell has one too.", "Energies are from the valence-band top, and states are counted down to −12 eV. A shell may have gaps between its marks, so its centre is a mean and needn't be a level. Weight in a distant band can pull a mark far out, and the centre too.", "The shares of the highest filled and the lowest empty state are means over any states that are degenerate with them. Those within 0.3 eV can differ, since a flatter band nearby can outweigh that state.", "The rest of the states lies in shells that aren't named, such as most elements' outer s, or in no orbital, as between the atoms. Most metals' empty p shells aren't projected on, so their neighbours' counts and shares take in part of that weight.", "The remaining notes are on the crystal's structure and ground state.", "r²SCAN makes azides too stable beside N₂. So an azide can seem stable though the real one would release energy by giving off N₂.", "r²SCAN binds monovalent Cu in oxides too weakly against divalent Cu and the metal, by about 0.1 eV for each Cu atom in our test against measurement. So it makes Cu₂O unstable against CuO and Cu, though the real one is stable.", "Without a U, the gap in r²SCAN+rVV10 of a compound with moments on an open d shell can be several times too narrow.", "r²SCAN+rVV10 can choose the wrong magnetic order, or give one to a crystal that really has none."], "caution": "Some of these results are doubtful; see the notes after them.", "structure": {"cell": {"a": 7.587, "b": 8.427, "c": 10.829, "alpha": 70.95, "beta": 84.2, "gamma": 73.79}, "sites": [["Cu", "2i", 0.1936, 0.2135, 0.447], ["C", "2i", 0.054, 0.6381, 0.7725], ["C", "2i", 0.0658, 0.1005, 0.1188], ["C", "2i", 0.0694, 0.753, 0.9445], ["C", "2i", 0.1367, 0.0924, 0.2344], ["C", "2i", 0.1309, 0.6204, 0.8885], ["C", "2i", 0.3002, 0.0946, 0.7217], ["C", "2i", 0.3671, 0.1008, 0.834], ["C", "2i", 0.3822, 0.3437, 0.5976], ["C", "2i", 0.4432, 0.2357, 0.8264], ["C", "2i", 0.4506, 0.3596, 0.7056], ["O", "2i", 0.2532, 0.9268, 0.5218], ["N", "2i", 0.0591, 0.711, 0.4799], ["N", "2i", 0.0775, 0.221, 0.2877], ["N", "2i", 0.0866, 0.6837, 0.3768], ["N", "2i", 0.1179, 0.6555, 0.2782], ["N", "2i", 0.3084, 0.2137, 0.6053], ["N", "2i", 0.422, 0.2534, 0.3452], ["N", "2i", 0.4299, 0.2891, 0.2285], ["N", "2i", 0.4411, 0.3235, 0.1164], ["H", "2i", 0.0957, 0.5383, 0.7252], ["H", "2i", 0.1167, -0.0082, 0.0811], ["H", "2i", 0.1247, 0.7394, 0.0371], ["H", "2i", 0.187, 0.8478, 0.5105], ["H", "2i", 0.2436, -0.018, 0.2869], ["H", "2i", 0.2363, 0.5046, 0.9353], ["H", "2i", 0.2377, -0.0067, 0.7228], ["H", "2i", 0.3688, 0.8554, 0.5668], ["H", "2i", 0.3591, 0.0003, 0.9252], ["H", "2i", 0.384, 0.4364, 0.5013], ["H", "2i", 0.4925, 0.2471, 0.9129], ["H", "2i", 0.5069, 0.4681, 0.6952]], "relaxed_in": "r²SCAN+rVV10", "starting_structure": "a measured one from the Crystallography Open Database"}, "values": {"filled_shells": {"Cu 3d": {"electrons_per_atom": 9.3, "centre_eV": -2.16, "lower_mark_eV": -4.6, "upper_mark_eV": -0.6}, "C 2p": {"electrons_per_atom": 2.9, "centre_eV": -5.76, "lower_mark_eV": -10.7, "upper_mark_eV": -2.2}, "O 2p": {"electrons_per_atom": 5.1, "centre_eV": -4.59, "lower_mark_eV": -8.6, "upper_mark_eV": -1.7}, "N 2p": {"electrons_per_atom": 3.3, "centre_eV": -4.91, "lower_mark_eV": -8.3, "upper_mark_eV": -0.6}, "H 1s": {"electrons_per_atom": 0.6, "centre_eV": -6.9, "lower_mark_eV": -10.8, "upper_mark_eV": -4.0}}, "shares_within_0.3_eV_of_the_valence_band_top_percent": {"N 2p": 62, "Cu 3d": 28, "C 2p": 2, "O 2p": 2, "H 1s": 1, "the rest": 5}, "shares_within_0.3_eV_of_the_conduction_band_bottom_percent": {"Cu 3d": 51, "N 2p": 36, "C 2p": 2, "H 1s": 1, "the rest": 9}, "shares_of_the_highest_filled_state_percent": {"N 2p": 63, "Cu 3d": 24, "C 2p": 4, "H 1s": 1, "the rest": 7}, "shares_of_the_lowest_empty_state_percent": {"Cu 3d": 52, "N 2p": 35, "C 2p": 2, "H 1s": 1, "the rest": 9}}, "ground_state": {"method": "r²SCAN+rVV10", "program": "our DFT code", "energy_above_hull_meV_per_atom": 299, "magnetic_order": "antiferromagnetic", "kind_of_order_is_decided_in_this_method": false}, "notes_on_the_results": {"notes": ["What a shell has below the lowest energy that is counted, as in the 2s bands of N, O and F, is left out, so its count can be short. That limit may run through a band here, so the marks and centres of C 2p and H 1s may depend on it.", "The remaining notes are on the crystal's structure and ground state.", "Its volume ends 7% smaller than in the measured structure from which it began. The calculation leaves out thermal and zero-point expansion.", "The magnetic order is undecided, since the lowest states are too close to rank with confidence.", "The gap depends on the order: in r²SCAN+rVV10 and on the same k-points, another state, with a net moment of 1.0 μB per formula unit, has a gap that is 0.05 eV narrower."]}, "run_times": {"this_property": ["Our DFT code, r²SCAN+rVV10 single point with density of states (64 atoms, 48 k-points, 384-point k-mesh for the density of states, spin-polarised): 32 min on 16 vCPUs (Intel Xeon)."]}}